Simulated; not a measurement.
{"formula": "LaNbO4", "space_group": "C2/c", "property": "the electronic and static permittivities, Born charges and optical vibrations at Γ", "method": {"name": "the dielectric response, starting from the crystal as relaxed in HSEsol", "program": "our DFT code", "run_in": "HSEsol", "as_run": ["Our DFT code calculated the response to a field and the vibrations at Γ by perturbation theory in HSEsol, for the relaxed crystal. The force constants come from a coarser k-mesh than usual, and are corrected by the change that r²SCAN shows between the two."], "by_quantity": ["birefringence: HSEsol, of the electrons alone, at long wavelengths; in size", "refractive index: HSEsol, of the electrons alone, at long wavelengths"], "in_general": "Perturbation theory gives the electronic permittivity and, except in most magnets, the Born charges. Where it can't take the ground state's functional, another stands in. Harmonic vibrations give the ions' part. Against measurements, r²SCAN's electronic permittivity was typically 5% off (HSE06's 2%), at worst 31% high or 66% low, and the top frequency 3%. Across 120 crystals, r²SCAN's static permittivity was typically 4% off below 20, and 21% above. Our DFT code gives the electrons' response and force constants. A repeat uses VASP. Our own scripts take slopes where runs give only forces or Berry phases, impose symmetry and sum rules, find the modes, and apply Gonze and Lee's formulas."}, "notes": ["Our DFT code calculated the response to a field and the vibrations at Γ by perturbation theory in HSEsol, for the relaxed crystal. The force constants come from a coarser k-mesh than usual, and are corrected by the change that r²SCAN shows between the two."], "values": {"electronic_permittivity": 4.28, "static_permittivity": 21.6, "refractive_index": 2.069, "birefringence": 0.1, "lowest_optical_vibration_at_Γ_in_cm⁻¹": 116, "highest_vibration_at_Γ_without_the_longitudinal_shift_in_cm⁻¹": 825, "highest_vibration_at_Γ_with_the_longitudinal_shift_in_cm⁻¹": 849}, "structure": {"cell": {"a": 7.22, "b": 11.373, "c": 5.129, "beta": 130.08}, "sites": [["La", "4e", 0, 0.1308, 0.25], ["Nb", "4e", 0, 0.5997, 0.25], ["O", "8f", 0.1477, 0.2963, 0.6606], ["O", "8f", 0.2332, 0.4684, 0.1916]], "relaxed_in": "HSEsol", "starting_structure": "a measured one from the Crystallography Open Database"}, "notes_on_the_results": {"notes": ["Electronic permittivity ε∞, with the ions held: 4.13 along b, and from 4.17 to 4.54 in the plane of a and c, with a mean of 4.28. Well below the gap and above the vibrations, the mean gives a refractive index of 2.069, and the birefringence is 0.100.", "Born charges in e, as means over directions: La +4.49 (principal values +4.20, +4.29 and +4.97), Nb +5.58 (principal values +4.69, +5.34 and +6.69), O1 −2.52 (principal values −4.36, −2.00 and −1.19), O2 −2.52 (principal values −3.82, −1.92 and −1.80).", "Static permittivity, with the ions free and the cell held: 13.7 along b, and from 14.9 to 36.3 in the plane of a and c, with a mean of 21.6. Of the 17.3 that the ions add to the mean, 8.44 comes from the vibration at 128 cm⁻¹ (kinetic energy 82% O) and 1.86 from that at 171 cm⁻¹ (79% O and 19% La). The polar vibrations' mean frequency, weighted by what each adds and taken over inverse squares, is 160 cm⁻¹.", "Optical vibrations at Γ, without the longitudinal shift, run from 116 to 825 cm⁻¹, and number 33. The lowest one's kinetic energy is 72% La and 23% Nb, and the highest one's 95% O. With the field that a long polar wave brings, the highest frequency in any direction is 849 cm⁻¹, and that vibration's kinetic energy is 81% O and 18% Nb."]}, "run_times": {"this_calculation": ["Our DFT code, HSEsol DFPT Γ-point phonons with their ground state (12 atoms, 36 k-points): 8.4 min on 16 vCPUs (AMD EPYC).", "Our DFT code, r²SCAN DFPT Γ-point phonons with their ground state, 2 runs (12 atoms): 9 s (36 k-points) and 11 s (60 k-points) on 16 vCPUs (AMD EPYC).", "Our DFT code, HSEsol single point (12 atoms, 16 k-points): 12 s on 16 vCPUs (AMD EPYC).", "Our DFT code, HSEsol DFPT permittivity and Born charges with their ground state, 2 runs (12 atoms): 3.1 min (16 k-points) and 10 min (60 k-points) on 16 vCPUs.", "Together these used 6.0 vCPU-hours."]}}